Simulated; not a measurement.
{"formula": "WMoMn4", "space_group": "F-43m", "property": "magnetic ordering temperature, exchange couplings and magnons", "method": {"name": "r²SCAN linear response, with a classical Monte Carlo", "program": "The DFT code and UppASD 6.0.2"}, "notes": ["The spins are turned slightly, with all the electrons free to relax, and the energy is mapped on E = −Σ J e·e over pairs of unit vectors, so a positive J favours parallel spins.", "The model leaves out anisotropy, which can hold a collinear order against a small gain.", "The Curie–Weiss temperature is much rougher than an ordering temperature, and can have the wrong sign where couplings compete.", "A coupling's neighbours are the number of such pairs that an atom of its first site has, on average.", "The values leave out spin–orbit coupling.", "The remaining notes are on the crystal's structure and ground state.", "r²SCAN can give a metal moments that are too large, or that the real one lacks, and can choose the wrong order."], "caution": "Some of these results are doubtful; see the notes after them.", "structure": {"cell": {"a": 6.876}, "sites": [["W", "4a", 0, 0, 0], ["Mo", "4c", 0.25, 0.25, 0.25], ["Mn", "16e", 0.6251, 0.6251, 0.6251]], "relaxed_in": "r²SCAN", "starting_structure": "a calculated one from the Alexandria database"}, "values": {"neel_temperature_K": null, "mean_field_temperature_K": null, "curie_weiss_temperature_K": -2540, "model_keeps_the_order": false, "magnon_bandwidth_meV": null, "mean_spins_with_what_they_induce_μB": {"Mn": 2.73}, "chief_couplings": [{"pair": "Mn–Mn", "distance_Å": 2.43, "neighbours": 2, "spins": "opposed", "J_meV": -117.1}, {"pair": "Mn–Mn", "distance_Å": 2.43, "neighbours": 4, "spins": "half opposed", "J_meV": -11.4}, {"pair": "Mn–Mn", "distance_Å": 4.21, "neighbours": 12, "spins": "33% opposed", "J_meV": {"from": -44.0, "to": -0.5}}, {"pair": "Mn–Mn", "distance_Å": 4.86, "neighbours": 12, "spins": "67% opposed", "J_meV": {"from": -23.6, "to": 14.8}}, {"pair": "Mn–Mn", "distance_Å": 5.44, "neighbours": 12, "spins": "67% opposed", "J_meV": {"from": -13.7, "to": -5.2}}, {"pair": "Mn–Mn", "distance_Å": 6.43, "neighbours": 24, "spins": "33% opposed", "J_meV": {"from": -4.1, "to": 1.6}}, {"pair": "Mn–Mn", "distance_Å": 7.29, "neighbours": 4, "spins": "half opposed", "J_meV": -5.3}, {"pair": "Mn–Mn", "distance_Å": 7.29, "neighbours": 6, "spins": "opposed", "J_meV": -1.7}, {"pair": "Mn–Mn", "distance_Å": 7.29, "neighbours": 8, "spins": "half opposed", "J_meV": 1.0}]}, "ground_state": {"method": "r²SCAN", "program": "dft", "energy_above_hull_meV_per_atom": 144, "magnetic_order": "antiferromagnetic"}, "notes_on_the_results": {"notes": ["The state that began with all its spins parallel has moments of quite other sizes, and lies 139 meV per spin above this order in r²SCAN, which is far less than in the model. So its spins don't follow the model, and none of these values can be relied on.", "In this calculation it is a metal.", "All of one atom's couplings add up to: Mn +108 meV. In such a sum each counts as positive where it favours this order. The model fades them out between 12 and 24 Å, and each sum is of the faded ones, though the chief couplings are given whole. Pairs that the crystal's symmetry relates have different couplings in this order, which no Heisenberg model on a rigid lattice would give. One cause may be that the order strains the cell, so that the pairs' lengths differ from those listed by up to 0.12 Å. The couplings are therefore averaged, and then add up to: Mn +96.8 meV. In the model, parallel spins lie 377 meV per spin above this order, with the structure held.", "Cooled in UppASD, the model ends in another collinear order, 25 meV per spin below this order. That gain is 34.5% of the cooled state's energy. In that state the Mn–Mn pairs at 2.43 Å that are parallel in this order have a mean cosine of −0.50, and the Mn–Mn pairs at 2.43 Å that are opposed in this order have a mean cosine of −0.25. That is for the averaged couplings. With those that were calculated, a small turn lowers this order's energy markedly, so a canted state or another order may lie lower.", "In a classical Monte Carlo (UppASD) the cooled state orders at 254 K, against 571 K in mean field. Since that state isn't the collinear order that was calculated, neither of its temperatures is given as a value. Couplings from small turns may not hold so far from the calculated order, so they suggest only that turning some spins would lower it.", "The response is on a k-mesh of 500 points, with a smearing of 0.1 eV.", "A metal's distant couplings converge slowly. In our test on 142 metals of up to 16 atoms, by the force theorem, a k-mesh 1.5 times as fine, with the couplings faded out by 36 Å, changed the mean-field temperature by a median 1%. It changed those stiffnesses and magnon speeds that we would give as values by a median 3%, and one in ten by over 14%, and it reversed the order's stability against small turns in 9 of the metals.", "The remaining notes are on the crystal's structure and ground state.", "In its magnetic order, a distortion strains the crystal by up to 0.5% and shifts atoms by up to 0.06 Å, which is averaged out in the structure that is given."]}, "run_times": {"this_property": ["r²SCAN single point (12 atoms, 96 k-points, spin-polarised, light settings): 22 s on 4 vCPUs (AMD EPYC).", "r²SCAN single point with exchange couplings (12 atoms, 500 k-points, spin-polarised): 49 min on 16 vCPUs (Intel Xeon).", "UppASD, classical Heisenberg Monte Carlo temperature scan with the model's ground state (8 spins and 11,316 couplings per cell, supercells of some thousands of spins): 14 min on 4 vCPUs (AMD EPYC).", "Together these used 14 vCPU-hours."]}}